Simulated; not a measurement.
{"formula": "MnInWO6", "space_group": "P4_2nm", "property": "Bader charges", "method": {"name": "r²SCAN+U (U = 1.7 eV on Mn and 3 eV on W), with Bader's analysis of the density", "program": "our DFT code", "known_error": "In our tests on over 100 crystals, our DFT code's and VASP's mean charges of an element differed by 0.01 e in the median, and by about 0.3 e at most, in perchlorates, where our DFT code's match a calculation with all the electrons."}, "notes": ["A Bader charge is not an oxidation state: in a salt it's usually smaller, and in an alloy it also counts how the atoms share the space.", "Our own script averages the atoms' charges, and gives any maximum of the density on a bond between two like atoms of a non-metal or metalloid to those atoms.", "The values leave out spin–orbit coupling.", "The remaining notes are on the crystal's structure and ground state.", "In our tests on oxides, the gap in r²SCAN with a U missed measured ones by 0.5 eV on average, and was about as often too wide as too narrow.", "r²SCAN+U can choose the wrong magnetic order, or give one to a crystal that really has none."], "structure": {"cell": {"a": 4.771, "c": 9.17}, "sites": [["Mn", "2a", 0, 0, 0], ["In", "2a", 0, 0, 0.3316], ["W", "2a", 0, 0, 0.6652], ["O", "4c", 0.1807, 0.1807, 0.8342], ["O", "4c", 0.1936, 0.1936, 0.5222], ["O", "4c", 0.209, 0.209, 0.1587]], "relaxed_in": "r²SCAN+U (U = 1.7 eV on Mn and 3 eV on W)", "starting_structure": "a calculated one from the Alexandria database"}, "values": {"mean_charges_e": {"Mn": 1.9, "In": 2.05, "W": 3.23, "O": -1.2}, "mean_basin_volumes_Å3": {"Mn": 7.8, "In": 11.4, "W": 8.6, "O": 12.8}}, "ground_state": {"method": "r²SCAN+U", "program": "our DFT code", "energy_above_hull_meV_per_atom": 59, "magnetic_order": "ferromagnetic"}, "run_times": {"this_property": ["Our DFT code, r²SCAN+U single point with Bader charges (18 atoms, 200 k-points, spin-polarised): 2.1 min on 4 vCPUs (AMD EPYC)."]}}